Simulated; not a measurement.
{"formula": "C19H11Cl2MnN3", "space_group": "P-1", "property": "effective masses", "method": {"name": "r²SCAN+rVV10 without spin–orbit coupling or phonons, as the bare bands' conductivity masses, averaged over each edge's carriers at 300 K", "program": "The DFT code and BoltzTraP2 26.3.1"}, "notes": ["A carrier's mass is the harmonic mean over directions.", "The distance to the next band is the least at one k-point, among the states within 0.1 eV of the edge.", "A density-of-states mass is that of one band with both spins which would hold as many carriers.", "The moments are held in their order, which a real crystal may have lost at 300 K. Another order, even of nearly the same energy, can halve or double a heavy mass.", "Values are capped at 50 mₑ. A heavier mass is only rough, and the interpolation's noise can make it far too light.", "Coordinates of k are in the reciprocal axes of the conventional cell.", "The remaining notes are on the crystal's structure and ground state.", "Without a U, the gap in r²SCAN+rVV10 of a compound with moments on an open d shell can be several times too narrow.", "r²SCAN+rVV10 can choose the wrong magnetic order, or give one to a crystal that really has none."], "caution": "Some of these results are doubtful; see the notes after them.", "structure": {"cell": {"a": 7.182, "b": 9.358, "c": 12.622, "alpha": 96.75, "beta": 97.06, "gamma": 108.69}, "sites": [["Mn", "2i", 0.0029, 0.21, 0.2604], ["C", "2i", 0.0244, 0.3438, 0.8055], ["C", "2i", 0.0509, 0.5009, 0.8066], ["C", "2i", 0.0945, 0.7599, 0.2855], ["C", "2i", 0.1361, 0.5466, 0.3635], ["C", "2i", 0.1183, 0.3013, 0.8974], ["C", "2i", 0.1761, 0.7069, 0.3726], ["C", "2i", 0.1654, 0.6138, 0.898], ["C", "2i", 0.2071, 0.4827, 0.451], ["C", "2i", 0.2213, 0.2681, 0.5172], ["C", "2i", 0.2297, 0.4088, 0.9839], ["C", "2i", 0.2562, 0.5678, 0.9869], ["C", "2i", 0.2732, 0.8647, 0.9799], ["C", "2i", 0.2908, 0.8025, 0.4712], ["C", "2i", 0.3162, 0.5809, 0.5475], ["C", "2i", 0.3299, 0.3558, 0.6166], ["C", "2i", 0.357, 0.7422, 0.5551], ["C", "2i", 0.3642, 0.6834, 0.075], ["C", "2i", 0.3711, 0.8315, 0.0719], ["C", "2i", 0.379, 0.5125, 0.6321], ["N", "2i", 0.0289, 0.4479, 0.2755], ["N", "2i", 0.1617, 0.3291, 0.4356], ["N", "2i", 0.1752, 0.7596, 0.8941], ["H", "2i", 0.1205, 0.8813, 0.2883], ["H", "2i", 0.0976, 0.1812, 0.8967], ["H", "2i", 0.1805, 0.1444, 0.5046], ["H", "2i", 0.2736, 0.9801, 0.9766], ["H", "2i", 0.297, 0.3737, 0.0535], ["H", "2i", 0.3196, 0.9246, 0.4796], ["H", "2i", 0.3715, 0.2967, 0.6792], ["H", "2i", 0.4407, 0.8156, 0.6303], ["H", "2i", 0.4387, 0.6548, 0.1454], ["H", "2i", 0.4491, 0.922, 0.1398], ["H", "2i", 0.4654, 0.5848, 0.7073], ["Cl", "2i", 0.2221, 0.0143, 0.7061], ["Cl", "2i", 0.2613, 0.1563, 0.1865]], "relaxed_in": "r²SCAN+rVV10", "starting_structure": "a measured one from the Crystallography Open Database"}, "values": {"electron_mass_mₑ": 2.9, "electron_masses_by_direction_mₑ": {"at 2° from [101]": 1.1, "at 18° from [1−1−1]": 15, "at 6° from [110]": 25}, "electron_density_of_states_mass_mₑ": 3.8, "effective_density_of_conduction_states_at_300_K_per_cm3": 1.8e+20, "conduction_bottom_at": "zone-boundary point k = (0, 0, 0.5)", "distance_to_the_next_conduction_band_of_its_spin_eV": 0.14, "distance_to_the_conduction_bottom_of_the_other_spin_eV": 0.09, "hole_mass_mₑ": "over 50", "hole_masses_by_direction_mₑ": {"at 11° from [101]": 27, "at 17° from the normal to the ac plane": "over 50", "at 25° from a": "over 50"}, "hole_density_of_states_mass_mₑ": 10, "effective_density_of_valence_states_at_300_K_per_cm3": 8.4e+20, "valence_top_at": "zone-boundary point k = (0, 0.5, 0)", "distance_to_the_next_valence_band_of_its_spin_eV": 0.01, "distance_to_the_valence_top_of_the_other_spin_eV": 1.09}, "ground_state": {"method": "r²SCAN+rVV10", "program": "dft", "energy_above_hull_meV_per_atom": 183, "magnetic_order": "ferromagnetic", "kind_of_order_is_decided_in_this_method": false}, "notes_on_the_results": {"notes": ["Holes, whose edge lies at the zone-boundary point k = (0, 0.5, 0): 26.8 mₑ at 11° from [101], 77 at 17° from the normal to the ac plane and 640 at 25° from a, with a harmonic mean of 58. Their density-of-states mass, that of one band with both spins which would hold as many carriers as all their valleys do, is 10.4 mₑ. At the edge's own wavevector, the next band of its spin lies 0.05 eV lower. Among the states within 0.1 eV of the edge, that vertical distance falls to about 0.01 eV. The other spin's edge lies about 1.09 eV lower.", "HSE06 puts the valence top at zone-boundary point k = (0.5, 0, −0.5), so the holes' masses may differ from these.", "The gap of these bands, 1.10 eV, is well under HSE06's, 2.50, so their edges may be other states than the real ones, or have other shapes.", "The remaining notes are on the crystal's structure and ground state.", "Its volume ends 6% smaller than in the measured structure from which it began. The calculation leaves out thermal and zero-point expansion.", "The magnetic order is undecided, since the lowest states are too close to rank with confidence. The spins lie 7.2 Å or more apart and hardly couple, so they would be paramagnetic at all but the lowest temperatures.", "The gap depends on the order: in r²SCAN+rVV10 and on the same k-points, another state, with opposed spins and no net moment, has a gap that is 0.08 eV wider."], "on_the_method": {"known_error": "We have no test on magnets or on crystals of molecules or on bands as narrow as its holes', whose masses depend strongly on the functional, and whose real carriers often hop as small polarons."}}, "run_times": {"this_property": ["r²SCAN+rVV10 single point with band energies, 6 runs (72 atoms, 64 k-points, spin-polarised): from 82 s (bands at 1 k-point) to 4.8 min (bands at 320 k-points) on 16 vCPUs, summing to 18 min.", "BoltzTraP2, band interpolation and Boltzmann transport (72 atoms, 6 bands, 572 irreducible k-points): 6 s on 4 vCPUs (AMD EPYC).", "Together these used 4.7 vCPU-hours."]}}